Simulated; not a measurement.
{"formula": "Bi2NiCrO6", "space_group": "P2_1/c", "property": "Bader charges", "method": {"name": "r²SCAN+U (U = 2.4 eV on Ni and 1 eV on Cr), with Bader's analysis of the density", "program": "our DFT code", "known_error": "In our tests on over 100 crystals, our DFT code's and VASP's mean charges of an element differed by 0.01 e in the median, and by about 0.3 e at most, in perchlorates, where our DFT code's match a calculation with all the electrons."}, "notes": ["A Bader charge is not an oxidation state: in a salt it's usually smaller, and in an alloy it also counts how the atoms share the space.", "Our own script averages the atoms' charges, and gives any maximum of the density on a bond between two like atoms of a non-metal or metalloid to those atoms.", "Electrons between the atoms, as in an electride, count as an atom's unless the density has a maximum there.", "The values leave out spin–orbit coupling.", "The remaining notes are on the crystal's structure and ground state.", "r²SCAN+U can choose the wrong magnetic order, or give one to a crystal that really has none."], "caution": "The crystal's structure or ground state is in some doubt; see the notes after the results.", "values": {"mean_charges_e": {"Bi": 2.02, "Ni": 1.35, "Cr": 1.94, "O": -1.22}, "mean_basin_volumes_Å3": {"Bi": 15.8, "Ni": 8.5, "Cr": 7.1, "O": 11.5}}, "structure": {"cell": {"a": 5.369, "b": 5.625, "c": 9.36, "beta": 124.59}, "sites": [["Bi", "4e", 0.2382, 0.054, 0.7482], ["Ni", "2a", 0, 0, 0], ["Cr", "2d", 0.5, 0, 0.5], ["O", "4e", 0.1545, 0.1881, 0.4543], ["O", "4e", 0.2658, 0.7078, 0.45], ["O", "4e", 0.357, 0.0341, 0.2564]], "relaxed_in": "r²SCAN+U (U = 2.4 eV on Ni and 1 eV on Cr)", "starting_structure": "a calculated one from the Alexandria database"}, "ground_state": {"method": "r²SCAN+U", "program": "our DFT code", "energy_above_hull_meV_per_atom": 53, "magnetic_order": "ferromagnetic"}, "notes_on_the_results": {"notes": ["The remaining notes are on the crystal's structure and ground state.", "The crystal comes out as a metal with its U, which suits insulators: a U favours moments, and an order of charges or orbitals that would open a gap can be missed."]}, "run_times": {"this_property": ["Our DFT code, r²SCAN+U single point with Bader charges (20 atoms, 392 k-points, spin-polarised): 2.7 min on 16 vCPUs (Intel Xeon)."]}}